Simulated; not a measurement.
{"fragment": "MoO3", "formula": "MoO3", "face": "Mo(321)", "about": "Part of a network of reactions for the thermal atomic layer deposition of Mo on itself. The slab was cut from the crystal at rev-vdW-DF2's lattice (a = 3.149 Å), and is 8.2 Å thick, with its lowest 45% of atoms held. It has narrow (110) terraces, between close-packed steps. In rev-vdW-DF2's tests of this slab with Cl, CO and an adatom, a finer k-mesh than the energies' moved an energy of adsorption by up to 0.02 eV (0.9%), a wider cell (where the site was the same) by 0.010 eV (0.5%), and more held layers by 0.007 eV (0.4%), where the percentages are of those energies' mean size.", "method": "Plane-wave PAW DFT. rev-vdW-DF2 made the structures and vibrations, from starts that learned potentials proposed, and r²SCAN+rVV10, optB88-vdW and RPBE are single points on those structures. optB88-vdW is close kin to rev-vdW-DF2, so their agreement shows little, and RPBE has no dispersion, so it binds large fragments too weakly. A star marks what is adsorbed. Each fragment is alone in its cell on a clean face, where a film that grows is crowded and rough. Energies are electronic, with no zero-point energy unless they say so. The slab is Mo66, with its lowest 30 atoms held, in a cell of 1.11 nm² by 22.5 Å, with a dipole correction. Its k-mesh is 2×2 shifted for structures and 3×3 for energies, which are extrapolated from a Gaussian smearing of 0.2 eV. Each energy had a search for lower electronic states. rev-vdW-DF2's also tested for a magnet, and the other methods have spin only where it found one. Free molecules and solids were relaxed in rev-vdW-DF2 too, in cells and meshes of their own, and each method has one cutoff for them and the slab. Atoms count as bonded within 1.22 times the sum of their covalent radii plus 0.1 Å, and hollows of different stacking aren't told apart. Wavenumbers are with the slab held still, so by the reduced mass the stretch of a bond to one of its atoms is too low, by up to about half where that atom is much the lighter.", "search": "The learned potential PET-MAD relaxed 112 starts, which were made by docking it at random sites. It then tried 64 changes to the lowest. Another learned potential relaxed 144 more starts. DFT relaxed 5 of the proposed structures.", "known_errors": ["Against 9 binding energies of H, O and small molecules on Ru, Rh and Ir, derived from measurements, the mean absolute error was 0.33 eV (29% of the mean size) in rev-vdW-DF2, 0.49 (43%) in r²SCAN+rVV10, 0.33 (29%) in optB88-vdW and 0.29 (25%) in RPBE. In rev-vdW-DF2, all of them were too strong. RPBE's error is mostly that of NH₃ and two alkanes, which it binds too weakly or not at all. In rev-vdW-DF2, 7 differences between them of over 0.2 eV (0.61 on average) were 25% off, and 100% had the right sign. So rev-vdW-DF2 missed our pass mark (0.2 eV and 25%, with differences under 50% off and 85% right in sign). Trends between faces are barely tested. No measured case had a halogen, a precursor or a large ligand, or was on Mo or a compound.", "In all 26 whole reactions that were checked against tabulated enthalpies (of metal halides, carbonyls and RuO₄), all four methods put the way from the gaseous precursor to the film too far uphill, by a mean 1.6 to 1.9 eV a molecule (47% to 57% of the mean size). Their spread doesn't show this error, and how it's shared among the steps is unknown.", "A random 75 early fragments were searched again, about three times as hard and from another seed. In rev-vdW-DF2 that found a state over 0.1 eV lower (3% of a mean formation energy) in 6 of them, by at most 0.8 eV. The larger ones among them had had about 50 to 65 starts on PET-MAD, where later ones have 112."], "first_starts_that_became_something_else_on_PET-MAD": {"MoO2* + O*": 6, "MoO* + 2 O*": 2}, "adsorption_energy_eV": {"reaction": "MoO3(g) → MoO3*", "rev-vdW-DF2": -7.38, "r²SCAN+rVV10": -7.98, "optB88-vdW": -7.35, "RPBE": -5.88, "range": "2.10 eV, 29% of their mean size (0.63 eV without RPBE)", "signs": "agree"}, "formation_energy_eV": {"reaction": "Mo(solid) + 3 H2O(g) → MoO3* + 3 H2(g)", "rev-vdW-DF2": -4.32, "r²SCAN+rVV10": -4.47, "optB88-vdW": -4.62, "RPBE": -3.34, "range": "1.28 eV, 31% of their mean size (0.30 eV without RPBE)", "signs": "agree"}, "desorption": {"about": "Whole, by detailed balance with an ideal gas, assuming that every collision sticks with no barrier, on 15 sites a nm². It may react sooner. The adsorbate's atoms vibrate harmonically on a rigid slab, with imaginary modes and those under 50 cm⁻¹ raised to that, which understates the entropy of what is loosely bound.", "°C": [200, 300, 400], "rev-vdW-DF2_zero_point_change_on_adsorbing_eV": 0.03, "free_energy_of_adsorption_at_10_Pa_eV": {"rev-vdW-DF2": [-5.97, -5.69, -5.41], "r²SCAN+rVV10": [-6.57, -6.29, -6.01], "optB88-vdW": [-5.94, -5.66, -5.38], "RPBE": [-4.47, -4.19, -3.91]}, "log10_rate_constant_per_s": {"rev-vdW-DF2": [-59.8, -46.2, -36.7], "r²SCAN+rVV10": [-66.2, -51.5, -41.2], "optB88-vdW": [-59.5, -46.0, -36.5], "RPBE": [-43.8, -33.0, -25.5], "range": [22.4, 18.5, 15.7], "range_without_RPBE": [6.7, 5.5, 4.7]}}, "in_rev-vdW-DF2": {"bonded": "Mo to 6 Mo; O to 1 Mo (×2); O to 2 Mo", "bonds_to_the_slab_Å": {"Mo1–Mo(s)": [2.66, 2.75, 2.86, 3.08, 3.1, 3.42], "O2–Mo(s)": [1.99], "O3–Mo(s)": [2.04], "O4–Mo(s)": [2.08, 2.12]}, "own_bonds_Å": {"Mo1–O2": 1.86, "Mo1–O3": 1.82, "Mo1–O4": 1.97}, "bader_charge_e": -1.62, "bader_charges_e": {"Mo1": 1.45, "O2": -0.98, "O3": -0.96, "O4": -1.12}, "work_function_eV": {"clean": 4.45, "with_it": 4.62}, "d_band_centre_of_the_bonded_atoms_when_clean_eV": -0.2, "largest_move_of_a_slab_atom_Å": 0.21, "wavenumbers_cm-1": "111 125 166 197 248 283 365 401 433 530 648 678", "poses_and_their_eV_above_it_on_the_structures_mesh": [["Mo to 6 Mo; O to 1 Mo (×2); O to 2 Mo", 0.0], ["Mo to 6 Mo; O to 2 Mo (×2); O to 3 Mo", 0.04], ["Mo to 6 Mo; O to 3 Mo; O to 2 Mo (×2)", 0.12], ["Mo to 5 Mo; O to 2 Mo (×2); O to 3 Mo", 0.14], ["Mo to 6 Mo; O to 2 Mo; O to 3 Mo; O to 1 Mo", 0.3]], "structure_Å": "Mo1 0.00 0.00 1.05; O2 1.84 -0.02 1.36; O3 -0.40 1.76 1.30; O4 -1.33 -1.38 1.50; Mo(s) -0.79 -0.10 -1.49; Mo(s) 1.21 -1.99 -1.45; Mo(s) 2.21 0.38 -0.55; Mo(s) 0.09 2.34 -0.59; Mo(s) -2.81 -0.92 0.10; Mo(s) -0.77 -2.81 0.04"}, "run_times": ["a search for a fragment's poses with the learned potential PET-MAD (70 atoms): 359 s on 16 vCPUs (AMD EPYC).", "relaxations with a learned potential, and not DFT (70 atoms): 18 s on one shared H100.", "rev-vdW-DF2 relaxation of a slab, 6 runs (66 to 70 atoms): 29 to 171 s each on 16 vCPUs (AMD EPYC).", "rev-vdW-DF2 single point on a slab, with a search for lower electronic states, 4 runs (66 to 70 atoms): 15 to 481 s each on 16 vCPUs (AMD EPYC).", "r²SCAN+rVV10 single point on a slab, with a search for lower electronic states, 2 runs (66 to 70 atoms): 109 to 202 s each on 16 vCPUs (AMD EPYC).", "optB88-vdW single point on a slab, with a search for lower electronic states, 2 runs (66 to 70 atoms): 31 to 68 s each on 16 vCPUs (AMD EPYC).", "RPBE single point on a slab, with a search for lower electronic states, 2 runs (66 to 70 atoms): 29 to 59 s each on 16 vCPUs (AMD EPYC).", "rev-vdW-DF2 force constants of an adsorbate by finite differences in the DFT code (70 atoms): 448 s on 16 vCPUs (AMD EPYC)."]}